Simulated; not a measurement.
{"formula": "Si3P4", "space_group": "P-43m", "property": "band gap under pressure", "method": {"name": "r²SCAN, from cells of slightly less and more volume with the shape and atoms relaxed, at 0 K", "program": "dft", "known_error": "In our tests of r²SCAN on nine mostly stiff crystals without moments, the gap's dE/d ln V was on average 1.0 eV from the measured one and its dE/dP 7 meV per GPa, though a soft crystal's error per GPa can be many times that."}, "values": {"gap_slope_with_pressure_meV_per_GPa": -37.9, "gap_slope_with_log_volume_eV": 2.98, "least_direct_gap_slope_with_log_volume_eV": 2.48, "hydrostatic_bulk_modulus_GPa": 78.5}, "structure": {"cell": {"a": 5.083}, "sites": [["Si", "3c", 0, 0.5, 0.5], ["P", "4e", 0.2274, 0.2274, 0.2274]], "relaxed_in": "r²SCAN", "starting_structure": "a calculated one from the Alexandria database"}, "ground_state": {"method": "r²SCAN", "program": "dft", "energy_above_hull_meV_per_atom": 31, "band_gap_eV": 0.61, "magnetic_order": "none"}, "notes_on_the_results": {"notes": ["With 2% less and more volume (steps of 0.02 in ln V), and the shape and atoms relaxed, the pressure changes by +1.62 and −1.52 GPa, which is a bulk modulus of 78.5 GPa.", "The r²SCAN gap changes by −61 meV when squeezed and by +59 meV when stretched, so dE/d ln V is 2.98 eV and dE/dP is −37.9 meV per GPa.", "The least direct gap changes by −50 meV when squeezed and by +49 meV when stretched, so its dE/d ln V is 2.48 eV and its dE/dP is −31.5 meV per GPa.", "The remaining notes are on the crystal's structure and ground state.", "At its size, the gap in r²SCAN is typically 20 to 40% too narrow, by our tests, and can be under half the real one."]}, "run_times": {"this_property": ["r²SCAN relaxation in a fixed cell, 3 runs (7 atoms, 500 k-points): from 9 s (2 steps) to 11 s (3 steps) on 4 vCPUs (AMD EPYC), summing to 30 s.", "r²SCAN single point with band energies, 3 runs (7 atoms, 256 k-points, bands at 15 k-points): 7 s each on 4 vCPUs (AMD EPYC), summing to 21 s.", "Together these used 3.4 vCPU-minutes."]}}